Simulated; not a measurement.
{"formula": "BaWN3", "space_group": "C2/m", "property": "phonon spectrum", "method": {"name": "harmonic phonons by finite displacements in r²SCAN", "program": "Our DFT code for the forces and phonopy 4.13 for the interpolation, with our own scripts for the force constants and sums", "known_error": "In our tests of r²SCAN, 11 of 136 crystals with a measured structure had an imaginary mode, and in 7 crystals whose lowest mode was at 20i to 73i cm⁻¹, VASP's lay within 9 cm⁻¹ of it."}, "notes": ["The LO–TO splitting is from Born charges and ε∞ found by perturbation theory in our DFT code with r²SCAN.", "The zone's boundary is listed only where a wave doubles the cell.", "The dispersion's lines are in the reciprocal axes of the conventional cell, and run from Γ up to the wave that doubles the primitive cell. A point with * is interpolated, which is least sure for the lowest branches, and can make a real mode imaginary. At ζ = 0 the longitudinal modes have their shift for that direction. On a superlattice under 10 Å across, a low mode with * can be off by half or more, as one was in our test of HfVGe. Here the interpolation may well make the lowest modes too soft.", "A negative frequency is an imaginary one.", "Wavevectors q are in the reciprocal axes of the conventional cell.", "The values leave out spin–orbit coupling.", "The remaining notes are on the crystal's structure and ground state.", "The gap in r²SCAN is typically 20 to 30% too narrow, by our tests."], "caution": "Some of these results are doubtful; see the notes after them.", "values": {"has_imaginary_modes": true, "most_imaginary_frequency_cm-1": -36, "most_imaginary_at": "q = (0, 1/3, 0)", "highest_frequency_cm-1": 1303, "optical_frequencies_at_gamma_cm-1": [22, 70, 71, 98, 100, 112, 122, 176, 181, 188, 260, 312, 312, 318, 346, 354, 357, 432, 463, 509, 513, 671, 727, 728, 887, 928, 1300], "frequencies_at_zone_boundary_cm-1": {"q = (0, 0, 1/2)": [24, 51, 53, 66, 73, 75, 102, 113, 115, 126, 155, 183, 198, 255, 308, 308, 328, 350, 350, 359, 424, 462, 510, 514, 672, 727, 735, 923, 977, 1301], "q = (1/2, 1/2, 0)": [38, 48, 68, 88, 103, 122, 123, 134, 152, 169, 199, 201, 210, 229, 272, 297, 308, 356, 362, 398, 404, 432, 570, 583, 629, 754, 758, 899, 912, 1302], "q = (1, 0, 1/2)": [44, 55, 56, 66, 68, 86, 93, 113, 117, 120, 162, 173, 204, 228, 292, 312, 316, 342, 353, 371, 427, 464, 512, 647, 662, 706, 722, 917, 935, 1303], "q = (1, 0, 0)": [44, 53, 56, 70, 75, 77, 86, 98, 107, 120, 167, 180, 195, 238, 300, 316, 320, 346, 352, 366, 438, 464, 512, 645, 694, 722, 733, 898, 916, 1302], "q = (1/2, 1/2, 1/2)": [50, 55, 60, 74, 80, 111, 118, 140, 150, 171, 198, 202, 211, 235, 278, 289, 318, 322, 333, 406, 431, 449, 568, 582, 627, 750, 763, 901, 911, 1303]}, "dispersion_cm-1": {"(ζ, 0, 0)": {"ζ = 0": [0, 0, 0, 45, 70, 71, 98, 100, 112, 122, 176, 181, 188, 260, 311, 317, 318, 346, 354, 357, 432, 463, 513, 671, 682, 727, 736, 888, 928, 1300], "ζ = 1/2*": [29, 30, 49, 57, 70, 81, 92, 92, 115, 117, 169, 181, 193, 250, 305, 314, 323, 346, 353, 360, 435, 463, 513, 657, 689, 724, 736, 891, 924, 1301], "ζ = 1": [44, 53, 56, 70, 75, 77, 86, 98, 107, 120, 167, 180, 195, 238, 300, 316, 320, 346, 352, 366, 438, 464, 512, 645, 694, 722, 733, 898, 916, 1302]}, "(0, ζ, 0)": {"ζ = 0": [0, 0, 0, 22, 70, 71, 98, 103, 112, 122, 176, 181, 188, 260, 312, 318, 329, 354, 357, 380, 432, 463, 509, 671, 687, 727, 728, 887, 928, 1300], "ζ = 1/4*": [-32, 50, 64, 66, 100, 106, 109, 116, 122, 157, 182, 189, 196, 260, 276, 308, 332, 357, 369, 390, 405, 441, 547, 618, 666, 731, 757, 890, 922, 1301], "ζ = 1/2*": [25, 53, 72, 88, 104, 121, 122, 135, 151, 169, 194, 206, 213, 223, 277, 292, 320, 334, 376, 396, 407, 430, 574, 582, 627, 755, 756, 900, 911, 1302], "ζ = 1": [44, 53, 56, 70, 75, 77, 86, 98, 107, 120, 167, 180, 195, 238, 300, 316, 320, 346, 352, 366, 438, 464, 512, 645, 694, 722, 733, 898, 916, 1302]}, "(0, 0, ζ)": {"ζ = 0": [0, 0, 0, 22, 70, 71, 98, 100, 112, 164, 176, 181, 188, 260, 311, 318, 322, 346, 354, 357, 436, 463, 510, 513, 671, 727, 745, 928, 972, 1300], "ζ = 1/4*": [19, 34, 38, 56, 67, 72, 91, 107, 113, 152, 166, 181, 193, 257, 310, 312, 326, 347, 353, 358, 430, 463, 510, 514, 672, 727, 740, 926, 975, 1301], "ζ = 1/2": [24, 51, 53, 66, 73, 75, 102, 113, 115, 126, 155, 183, 198, 255, 308, 308, 328, 350, 350, 359, 424, 462, 510, 514, 672, 727, 735, 923, 977, 1301]}}, "density_of_states": {"bin_width_cm-1": 100, "percent_of_modes": [19, 22, 10, 15, 8, 5, 5, 6, 1, 6, 0, 0, 0, 3], "percent_imaginary": 0.2}, "mean_frequency_cm-1": null, "zero_point_energy_meV_per_atom": null, "vibrational_entropy_J_per_K_mol_atoms": null, "isochoric_heat_capacity_J_per_K_mol_atoms": null}, "structure": {"cell": {"a": 13.848, "b": 3.894, "c": 6.499, "beta": 105.52}, "sites": [["Ba", "4i", 0.1025, 0, 0.312], ["W", "4i", 0.3396, 0, 0.1194], ["N", "4i", 0.1903, 0, 0.9794], ["N", "4i", 0.3573, 0, 0.4014], ["N", "4i", 0.4656, 0, 0.0536]], "relaxed_in": "r²SCAN", "starting_structure": "a calculated one from the Materials Project"}, "ground_state": {"method": "r²SCAN", "program": "our DFT code", "energy_above_hull_meV_per_atom": 46, "magnetic_order": "none"}, "notes_on_the_results": {"notes": ["The force constants are from frozen waves at 6 distinct wavevectors, on a superlattice that is at least 7 Å across. One more wave was calculated, where the interpolation was imaginary.", "There are imaginary modes at 1 of the 7 wavevectors that were calculated. The lowest calculated mode is 36i cm⁻¹ at q = (0, 1/3, 0). It has 41% of its kinetic energy on Ba, 33% on N and 26% on W. N moves furthest. So the crystal would distort at 0 K, unless zero-point motion prevents it. Heat can make such a structure stable, which harmonic phonons can't show.", "The optical frequencies at Γ are without the shift of the longitudinal modes, which takes none above the highest.", "The sums over the modes don't count as values, since they need every mode to be real. With every imaginary mode, which is 0.2% of all, taken as a real one of the same size, the sums over the zone give a mean frequency of 367 cm⁻¹, a zero-point energy of 68.2 meV per atom, and at 298 K an entropy of 24.4 and a heat capacity of 18.8 J/(K·mol of atoms). The lowest gap in the spectrum runs from 465 to 509 cm⁻¹.", "The remaining notes are on the crystal's structure and ground state.", "Another structure of this formula, one from the Materials Project in space group P2_1/c, lies 9 meV per atom below the crystal."]}, "run_times": {"this_property": ["Our DFT code, r²SCAN single point, 22 runs (10 atoms): from 15 s to 32 s (both of those: 128 k-points) on 4 vCPUs (AMD EPYC), summing to 7.9 min.", "Our DFT code, r²SCAN single point, 70 runs: from 8 s (20 atoms, 64 k-points) to 58 s (60 atoms, 24 k-points) on 16 vCPUs (AMD EPYC), summing to 18 min.", "Our DFT code, r²SCAN DFPT permittivity and Born charges with their ground state (10 atoms, 135 k-points, further k-points of its own for the field's response): 22 s on 16 vCPUs (AMD EPYC).", "phonopy, phonon spectrum and thermal properties from given force constants (10 atoms): 3 s on 4 vCPUs (Intel Xeon).", "phonopy, phonon density of states from given force constants (10 atoms): 2 s on 4 vCPUs (Intel Xeon).", "phonopy, phonon dispersion from given force constants (10 atoms): 1 s on 4 vCPUs (Intel Xeon).", "Together these used 5.5 vCPU-hours."]}}